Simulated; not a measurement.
{"formula": "RbPdAsS4", "space_group": "I4/mcm", "property": "orbital make-up of the electronic states", "method": {"name": "r²SCAN+rVV10, with Löwdin's projections of the states", "program": "our DFT code", "known_error": "In our tests on 61 crystals, our DFT code and VASP agreed within 0.05 eV on a centre and 1 point on a share nine times in ten, but another choice of orbitals often changes a share by 10 to 60% of itself, and typically moves a centre by 0.1 eV, or by 0.3 for an early metal's d and 0.7 for a metal's p."}, "notes": ["Our DFT code projects the states on free atoms' orbitals, made orthogonal by Löwdin's method, and our own script averages over energy, so counts and shares are approximate.", "A shell's centre is the mean energy of the middle 80% of its filled states, over all its element's atoms, and its marks are the means around their 10% and 90% points. Its count includes its share of the bonds, so a formally empty shell has one too.", "Energies are from the valence-band top, and states are counted down to −12 eV, or −17 for Rb 4p, As 4s, As 4p and S 3p. A shell may have gaps between its marks, so its centre is a mean and needn't be a level. Weight in a distant band can pull a mark far out, and the centre too.", "The shares of the highest filled and the lowest empty state are means over any states that are degenerate with them. Those within 0.3 eV can differ, since a flatter band nearby can outweigh that state.", "The rest of the states lies in shells that aren't named, such as most elements' outer s, or in no orbital, as between the atoms. Most metals' empty p shells aren't projected on, so their neighbours' counts and shares take in part of that weight.", "These states are calculated without spin–orbit coupling, which would split Rb 4p.", "The remaining notes are on the crystal's structure and ground state.", "The gap in r²SCAN+rVV10 is typically 20 to 30% too narrow, by our tests."], "structure": {"cell": {"a": 8.017, "c": 12.627}, "sites": [["Rb", "4a", 0, 0, 0.25], ["Pd", "4d", 0, 0.5, 0], ["As", "4b", 0, 0.5, 0.25], ["S", "16l", 0.1426, 0.6426, 0.134]], "relaxed_in": "r²SCAN+rVV10", "starting_structure": "a calculated one from the Open Quantum Materials Database"}, "values": {"filled_shells": {"Rb 4p": {"electrons_per_atom": 6.0, "centre_eV": -10.04, "lower_mark_eV": -10.1, "upper_mark_eV": -10.0}, "Pd 4d": {"electrons_per_atom": 8.9, "centre_eV": -2.03, "lower_mark_eV": -4.6, "upper_mark_eV": -0.4}, "As 4s": {"electrons_per_atom": 1.4, "centre_eV": -12.88, "lower_mark_eV": -15.8, "upper_mark_eV": -7.6}, "As 4p": {"electrons_per_atom": 2.7, "centre_eV": null, "lower_mark_eV": null, "upper_mark_eV": -3.4}, "S 3p": {"electrons_per_atom": 4.6, "centre_eV": -2.6, "lower_mark_eV": -5.6, "upper_mark_eV": -0.6}}, "shares_within_0.3_eV_of_the_valence_band_top_percent": {"S 3p": 59, "Pd 4d": 39, "the rest": 2}, "shares_within_0.3_eV_of_the_conduction_band_bottom_percent": {"S 3p": 51, "Pd 4d": 35, "As 4p": 2, "the rest": 12}, "shares_of_the_highest_filled_state_percent": {"S 3p": 65, "Pd 4d": 34, "the rest": 1}, "shares_of_the_lowest_empty_state_percent": {"S 3p": 49, "Pd 4d": 35, "As 4p": 2, "the rest": 14}}, "ground_state": {"method": "r²SCAN+rVV10", "program": "our DFT code", "energy_above_hull_meV_per_atom": 29, "magnetic_order": "none"}, "notes_on_the_results": {"notes": ["Part of As 4p lies far down, among the s bands, which pull its lower mark down to −13.2 eV, and can pull its centre too, which comes out at −7.10 eV, so neither is given as a value.", "The highest energy at which Rb 4p holds most of the states is −9.92 eV, and the next band begins 0.60 eV above that."]}, "run_times": {"this_property": ["Our DFT code, r²SCAN+rVV10 single point with density of states (14 atoms, 4×4×4 k-mesh, 9×9×9 k-mesh for the density of states): 42 s on 16 vCPUs (Intel Xeon)."]}}